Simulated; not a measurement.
{"film": "amorphous In–Ti oxide (In:Ti = 5:1)", "defect": "one added H", "series": "Added H atoms in amorphous In–Ti oxide (In:Ti = 5:1), from site to site", "method": "Plane-wave PAW DFT in our DFT code, at the one k-point (¼, ¼, ¼) and at the film's own fixed lattice. r²SCAN found the structures, with the middle of a smooth cutoff at 330 eV in the searches and then at 540 eV. HSE06, DD-PBE0 and HISS are single points at those structures, at 510 eV. DD-PBE0 has 1/ε∞ = 0.24 of exact exchange, by the film's calculated ε∞, and HISS is a double range-separated hybrid. An even number of electrons was relaxed without spin, and then tested for a lower magnetic state in r²SCAN, but in the hybrids' single points only at saddles with a narrow gap, and where Ti has about a fifth or more of r²SCAN's highest filled level. \"HSE06, relaxed\" is no single point, but has each structure converged again in HSE06. At each charge DFT relaxed starting structures about the site, and for a full shell that stayed there a learned potential proposed more. The lowest form at the site was taken, which needn't be the lowest in the cell. Where hops were searched, it then settled, step by step, into any lower minimum that it reaches with its electrons kept, either over less than 0.2 eV or, if that minimum is no hop away, by a way no higher than its lowest hop. Values are for the settled form unless they say otherwise. No search was made for single electrons on one or two Ti ions, which r²SCAN may not hold. H was searched throughout one sphere, of radius 3.5 Å about an O, so its forms lie at different places. At +1 it's a hydroxyl. At −1 it was searched as H⁻ on metal, and separately as a hydroxyl beside two electrons that metals trap within 4.2 Å of the H, and a level takes the lower of those in each method unless it says otherwise. That second search mostly began by drawing two metals together as the O between them made way, or by making room for a lone pair on any Sn, Sb or Ge. It had no learned potential, hops or settling, so how fast its form arises is unknown, and charge 0 wasn't started from it. A formation energy has the Fermi level at the conduction edge, counts O from ½O₂ and H from ½H₂ at rest, and has Kumagai and Oba's correction for a charge's images. A level (q/q′) is the Fermi level at which those charges tie. Levels are counted from the same method's conduction edge in the perfect cell, with its atoms at rest, so a negative one is in the gap and a positive one in the band. That edge is at Γ, from a 2×2×2 mesh. Electrons that spread over more than a quarter of the atoms are the band's, and give no value. Atoms' shares and charges, lengths and harmonic wavenumbers are r²SCAN's. A free energy adds the ideal gas and three modes for each atom that comes or goes, and no other change in the film's vibrations or edges. To see whether the glass itself had relaxed, each full shell's form was undone, with any missing O put back in the best of up to 25 holes. A form one hop away wasn't, and may include such a gain. It's the end of one of the lowest few hops, and others may end lower. A metal counts as bonded to O and to H within 2.65 and 2.45 Å for In and 2.55 and 2.3 Å for Ti. A bond to O is broken or made if it passes that by 0.15 Å on both sides. Coordinates are in Å from the O, the vacant site, the H or the middle of two H.", "film's_making": "The film is modelled by 6 cubic and periodic cells of 155 atoms, with no surface and no hydrogen of their own. They're fully oxidised (In at +3, Ti at +4), so no cation dopes them, and they have no carriers. A learned potential cooled each from a melt, at 30 K/ps from 1,900 to 700 K, at no pressure. Its cations began mixed at random, and cells so small can't show whether they would separate. 1 more of this film's cells was dropped for beginning to crystallise. r²SCAN relaxed the cells to zero pressure, though a cube keeps a shear stress, mostly of 1 to 2 GPa, and aged them: it put a vacancy (neutral, and +2) or a proton at each O, or a hydride beside each metal atom, relaxed, undid that and relaxed again, and kept forms that were over 0.04 eV lower with no O–O or metal–metal bond. A wider search can still find lower ones. A sputtered or ALD film isn't made so, and its structure may differ.", "known_errors": "A random sample of defects was repeated, across some tens of amorphous oxides of In or Sn with various other cations. At the same structures, 34 r²SCAN levels differed in VASP by 0.03 eV, and 70 formation energies by 0.05 (root mean squares; 2 and 4% of the gap). From each method's conduction edge, 136 levels lay on average 0.53 eV higher in r²SCAN than in the RPA with G₀W₀'s edge, and 0.38 higher in HSE06 (20 and 14% of G₀W₀'s gap). DD-PBE0's and HISS's differed from the RPA's by 2 and 4% of it (root mean squares), though their gaps are 19 and 23% wider. None of those was a one-electron level, or that of a hydroxyl's own search. At 16 sites in ten oxides with other cations than In, Ga and Zn, about 50% more starts were added to r²SCAN's search for a hydroxyl at −1. Fourteen kept their energy within 0.05 eV. One came out 0.09 eV higher, and one 0.74 lower, which lowers its level by about a third of r²SCAN's gap. The following tests are of the same methods in amorphous In–Ga–Zn oxides. At 34 sites r²SCAN's search was repeated with twice the effort and another seed. Of their 60 forms, 49 kept their energy within 0.05 eV. Seven came out lower, by up to 0.4 eV (about 30% of r²SCAN's gap), and four higher, by up to 0.75. Forms in five compositions were relaxed again in cells eight times as large, in r²SCAN at the lower cutoff and with no new search. Some bare vacancies then gave their electrons to the band, and fell by 0.4 to 1.5 eV (30% of r²SCAN's gap or more), so the small cell can hold forms that a film wouldn't. They were all three neutral ones whose filled level lay within 0.3 eV of the conduction edge, three of 13 from there to 0.7, and seven of nine at +1 within 0.6, but none of 13 deeper forms. With electrons kept at the defect, 39 levels moved by 0.05 eV (root mean square; 4% of that gap), and 81 formation energies by 0.06, but 20 others, in which more than five atoms move over 0.5 Å, by 0.18 (15%). Those tests were made before the hydroxyl was searched at −1. With about twice the starts its energy stayed within 0.05 eV at 17 of 24 sites, fell at six, by up to 0.3 eV (about 25% of r²SCAN's gap), and rose at one, by 0.4. A site then also starts from the whole cell's other minima, which lowered about one in eight, by a median of 0.3 eV and up to 1.2. Others may be missed by as much. In cells eight times as large, 20 forms with two electrons trapped beside one H were relaxed again too. Five of the nine whose filled level lay over r²SCAN's conduction edge or within 0.3 eV of it gave them to the band, but none of 11 deeper ones. With their electrons kept, their levels moved by 0.05 eV (root mean square; 3% of r²SCAN's gap). With the hydroxyl, 13 r²SCAN levels differed in VASP by 0.02 eV (2% of the gap), and 11 lay on average 0.57 eV over the RPA's, HSE06's 0.36 over, DD-PBE0's 0.04 under and HISS's 0.06 over (19, 12, 1 and 2% of G₀W₀'s gap). The correction for images puts its whole charge at the H, which by a model of two point charges lowers its level by about 0.02 eV.", "lab_check": "Nothing that this method gives for defects in this film has been checked against measurements. Against six measured amorphous oxides with Sn or Mg, HSE06's gaps were on average 31% too narrow, and HISS's and DD-PBE0's 12 and 15% off (root mean squares). What follows is of the same method in oxides of In, Ga and Zn alone. We found no measured thermodynamic level or formation energy of this defect in an amorphous film, so those and their trends with composition are unchecked. r²SCAN and HSE06 make H a shallow donor in crystalline ZnO, In₂O₃ and β-Ga₂O₃, as H or muonium is observed to be, while DD-PBE0 and HISS put its (+1/−1) level 0.3 eV under β-Ga₂O₃'s conduction edge. In dense amorphous InGaZnO₄ each method makes the lowest H⁺ stabler than the lowest H⁻ up to the conduction edge, in all eight cells, and in HSE06 no neutral atom was stable at any of 58 sites, as measured carriers and muons imply. A hydroxyl beside two trapped electrons, which was searched after that check, is stabler than the cell's lowest H⁺ at the edge in one of them in DD-PBE0 and HISS, and in none in r²SCAN or HSE06. With no bar set, H⁻'s filled level there (at the 50 or so sites where it stood out from the valence band) was on average 27% shallower in HSE06 than a measured state that grows with H but may be OH's, and 3 to 6% deeper in HISS and DD-PBE0. Five of hydrogen's harmonic wavenumbers in crystalline ZnO and In₂O₃ were 5.3% from measured ones in r²SCAN (root mean square, with the stretches' anharmonicity taken out), which just misses our bar of 5%. HSE06's gap of amorphous InGaZnO₄ is 21% under measured ones, and DD-PBE0's and HISS's are 8 to 9% over.", "cell": {"atoms": "In50 Ti10 O95", "side_Å": 12.55, "film's_density_g/cm³": 6.37}, "site": "cell 3, site 118, an O that was chosen at random, apart from its cell's others", "cell's_gap_eV": {"r²SCAN": 1.79, "HSE06": 2.72, "DD-PBE0": 3.33, "HISS": 3.63, "HSE06, relaxed": 2.74}, "calculated_static_permittivity_in_the_correction": 18.1, "charges": [{"charge": "+1", "starting_structures": "58, of which 10 went to another place or bonding", "hydrogen_is": "a hydroxyl", "hydrogen": [{"nearest_O_Å": 1.026, "next_O_Å": 1.46, "between_those_O_Å": 2.48, "nearest_O's_metals": "Ti at 2.00 Å (6 O), Ti at 2.13 Å (6 O), In at 2.42 Å (6 O)", "Bader_charge_e": 0.61}], "from_the_chosen_site_Å": 3.01, "film's_change": {"furthest_move": "O by 0.42 Å"}, "atoms_within_3.5_Å_xyz": "H 0.00 0.00 0.00; O 0.47 -0.46 -0.79; O -0.68 0.40 1.23; O -0.96 1.71 -1.20; In 0.24 -1.37 1.94; In -2.43 0.77 0.16; Ti 2.38 0.15 -0.91; Ti -0.20 0.65 -2.47; In 0.60 2.04 1.53; O -2.37 -1.14 -0.82; O 2.43 1.38 0.41; In -0.67 -2.54 -1.24; O 1.54 1.41 -2.24; O 2.79 -1.28 0.26; O -0.36 -2.96 0.81; O 1.57 0.17 2.66; O -0.37 -1.18 -2.88", "H's_wavenumbers_cm⁻¹": [2468, 1242, 1168], "formation_energy_eV": {"r²SCAN": -0.5, "HSE06": -0.45, "DD-PBE0": -0.16, "HISS": -0.17, "HSE06, relaxed": -0.42}, "of_which_the_images'_correction_in_r²SCAN_eV": 0.08, "a_lower_form_one_hop_away": {"hop": "the proton moves to another O", "barrier_in_r²SCAN_eV": 0.53, "formation_energy_eV": {"r²SCAN": -0.57, "HSE06": -0.45, "DD-PBE0": -0.17, "HISS": -0.17, "HSE06, relaxed": -0.43}}, "to_add_for_a_free_energy_eV": {"for its H, against 0.05 bar of H₂": {"100 °C": 0.42, "250 °C": 0.55}}}, {"charge": "0", "searched_without": "any start from the hydroxyl beside trapped electrons, which with one electron may be a form too, and the lowest", "starting_structures": "2, of which 2 gave electrons to the conduction band", "no_form": "r²SCAN found none here, and the hybrids weren't tried."}, {"charge": "−1", "searched_as": "H⁻ on metal", "starting_structures": "45, of which 16 gave electrons to the conduction band and 1 went to another place or bonding", "hydrogen_is": "H on metal", "hydrogen": [{"nearest_O_Å": 2.378, "its_metals": "Ti at 1.86 Å (5 O)", "Bader_charge_e": -0.52}], "from_the_chosen_site_Å": 2.57, "film's_change": {"furthest_move": "O by 0.51 Å", "move_over_0.5_Å": "1 O", "bonds_broken": "1 Ti–O"}, "atoms_within_3.5_Å_xyz": "H 0.00 0.00 0.00; Ti 0.08 -1.71 0.72; O 0.68 -1.85 -1.33; In -0.94 2.17 -0.69; O 0.01 2.10 1.30; O -0.54 -0.97 2.26; O -1.81 -1.82 -0.04; O 1.91 -1.36 1.12; O -1.24 0.71 -2.27; In 2.02 0.88 1.63; O 2.48 1.16 -0.41; In 2.23 -0.52 -1.67; In -1.52 0.95 2.27; In -1.41 -1.52 -2.14; O -2.77 1.33 0.34", "H's_wavenumbers_cm⁻¹": [1228, 894, 717], "highest_filled_Kohn–Sham_level_with_over_8%_on_H,_where_near_or_over_the_valence_edge_eV": {"r²SCAN": -1.26, "HSE06": -2.0, "DD-PBE0": -2.61, "HISS": -2.77, "HSE06, relaxed": -2.06}, "formation_energy_eV": {"r²SCAN": 1.33, "HSE06": 1.18, "DD-PBE0": 0.89, "HISS": 0.76, "HSE06, relaxed": 1.14}, "of_which_the_images'_correction_in_r²SCAN_eV": 0.07, "a_lower_form_one_hop_away": {"hop": "H moves among the metals", "barrier_in_r²SCAN_eV": 0.98, "formation_energy_eV": {"r²SCAN": 0.94, "HSE06": 0.82, "DD-PBE0": 0.53, "HISS": 0.4, "HSE06, relaxed": 0.82}}, "to_add_for_a_free_energy_eV": {"for its H, against 0.05 bar of H₂": {"100 °C": 0.29, "250 °C": 0.41}}}, {"charge": "−1", "searched_as": "a hydroxyl beside two trapped electrons", "starting_structures": "95, of which 38 gave electrons to the conduction band, 11 went to another place or bonding and 16 trapped their charge elsewhere in the film", "hydrogen_is": "a hydroxyl", "hydrogen": [{"nearest_O_Å": 0.98, "next_O_Å": 1.85, "between_those_O_Å": 2.65, "nearest_O's_metals": "In at 2.23 Å (6 O), In at 2.34 Å (5 O), In at 2.38 Å (6 O)", "Bader_charge_e": 0.6}], "trapped_electrons": {"of_the_highest_filled_level": "In with 4 O has 24% (and gains 0.68 e), In with 5 O has 15% (and gains 0.38 e)", "closest_of_those_metals": "In–In at 2.92 Å, against 3.43 in the perfect film"}, "from_the_chosen_site_Å": 2.2, "film's_change": {"furthest_move": "O by 2.02 Å", "move_over_0.5_Å": "7 O and 1 Ti", "bonds_broken": "3 In–O and 3 Ti–O", "bonds_made": "1 In–O and 2 Ti–O"}, "atoms_within_3.5_Å_xyz": "H 0.00 0.00 0.00; O 0.09 0.94 0.25; O 0.66 -1.62 0.60; O 0.14 -0.64 -2.21; In 0.74 -0.14 2.26; O -1.81 -1.51 -0.37; In 1.23 1.37 -1.75; Ti 0.09 -2.40 -1.17; In -1.95 1.85 0.27; O -1.25 -0.82 2.44; Ti -1.39 -2.29 1.32; O -0.84 2.41 -1.91; O -2.97 0.70 -1.15; O 3.08 0.92 -0.80; In -1.79 0.16 -2.83", "H's_wavenumbers_cm⁻¹": [3450, 1001, 742], "trapped_electrons'_Kohn–Sham_level_eV": {"r²SCAN": -0.84, "HSE06": -1.41, "DD-PBE0": -2.01, "HISS": -1.94, "HSE06, relaxed": -1.45}, "formation_energy_eV": {"r²SCAN": 0.48, "HSE06": 0.26, "DD-PBE0": -0.03, "HISS": 0.02, "HSE06, relaxed": 0.23}, "of_which_the_images'_correction_in_r²SCAN_eV": 0.05, "relaxed_at_+1,_in_r²SCAN_at_the_lower_cutoff": {"over_the_form_given_at_+1_eV": 1.53, "film's_furthest_atom_from_its_first_place_Å": 1.7}}], "level_(+1/−1)_from_the_conduction_edge_eV": {"r²SCAN": 0.49, "HSE06": 0.36, "DD-PBE0": 0.06, "HISS": 0.09, "HSE06, relaxed": 0.32}, "that_level_with_each_form_at_−1_eV": {"searched as H⁻ on metal": {"r²SCAN": 0.91, "HSE06": 0.81, "DD-PBE0": 0.52, "HISS": 0.47, "HSE06, relaxed": 0.78}, "searched as a hydroxyl beside two trapped electrons": {"r²SCAN": 0.49, "HSE06": 0.36, "DD-PBE0": 0.06, "HISS": 0.09, "HSE06, relaxed": 0.32}}, "that_level_with_the_lower_forms_one_hop_away_eV": {"r²SCAN": 0.52, "HSE06": 0.36, "DD-PBE0": 0.07, "HISS": 0.1, "HSE06, relaxed": 0.33}, "stable_charge_at_the_conduction_edge,_before_any_hop": {"r²SCAN": "+1", "HSE06": "+1", "DD-PBE0": "+1", "HISS": "+1", "HSE06, relaxed": "+1"}, "those_methods_agree_on_it": true, "notes": ["In the second form at −1, the film doesn't go back once the defect is undone, but in r²SCAN stays 1.34 eV over where it began."], "note_on_the_runs": "A run of rough relaxations has up to four, with the time of all and the steps of the longest.", "run_times": ["rough r²SCAN relaxations of a search, in our DFT code, 59 runs (155 to 156 atoms): 95 to 1,755 s each on 4 vCPUs (AMD EPYC, Intel Xeon).", "relaxations with a learned potential, and not DFT, 2 runs (156 atoms): 4 to 5 s each on one shared H100.", "r²SCAN relaxation and single point, in our DFT code, 6 runs (155 to 156 atoms): 257 to 495 s each on 8 vCPUs (Intel Xeon).", "single points in HSE06, DD-PBE0, HISS, with the search for lower states, in our DFT code, 4 runs (155 to 156 atoms): 44 to 55 s each on one H100.", "HSE06 relaxation and single point, in our DFT code, 4 runs (155 to 156 atoms): 21 to 29 s each on one H100.", "r²SCAN force constants by finite differences, in our DFT code, 3 runs (156 atoms): 364 to 922 s each on 8 vCPUs (Intel Xeon).", "the molecule H₂ in each method, in our DFT code (2 atoms): 312 s on 8 vCPUs (Intel Xeon).", "single points in r²SCAN, HSE06, DD-PBE0, HISS, with the search for lower states, in our DFT code (155 atoms): 117 s on one H100.", "single points in HSE06, with the search for lower states, in our DFT code (155 atoms): 35 s on one H100."]}